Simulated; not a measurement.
{"series": "Films of V3Si (A15) with diffuse faces", "what_changes": "the face and the current's direction", "about": "These values are gathered from the members' own records, and the series may have further members that aren't given here. A pair of members is compared in the methods that have both. The methods disagree on it if two put it in opposite orders, each by more than any stated margin, and it's otherwise too close to tell if one is within that margin. Signs are counted likewise. A percentage is null where the mean size is within the margin. Agreement between methods doesn't show that they're right.", "quantities": [{"quantity": "the resistivity at 10 nm and 295 K, in µΩ cm", "methods_and_checks": ["Plane-wave PAW DFT, on perfect crystals, each at its functional's own 0 K lattice. Each film or square line is a flawless single crystal at 295 K, with the bulk's bands, and with walls that are assumed to scatter every electron diffusely. Grain boundaries, liners, surface states and confinement are left out, so the narrowest widths only show that model's limit. It's solved in the relaxation-time approximation, in which each state takes the transport time of the nearest patch of the Fermi surface in the bulk's full Boltzmann solution for scattering by phonons. A mean is over 192 evenly spread orientations, as for long grains in series. This model passed its lab check on elemental metals' films. With diffuse faces the main method differed from 16 measured rises in resistivity of thin single-crystal films, of 6 elemental metals and nearly all from one laboratory, by 39% on average (12 too low), where our limit for passing is 50%, and gave about half of the one magnet's. It differed from 12 less certain values by a factor of 1.5 on average. An earlier study of this model missed a stricter limit on more films. Lines are unchecked. No compound has a firm check. The indices count a conventional cell whose a, b and c are 4.68, 4.68 and 4.68 Å. It came out as an ordered magnet in r²SCAN, and is taken as fully ordered there. Its ordering temperature wasn't calculated. Our search can't find a magnetic order that needs a wider cell, or that is lower only once its own lattice has relaxed. Whether the real crystal keeps this structure wasn't calculated. A magnet's two spins are assumed to conduct apart, with no mixing and no scattering by magnons, so its resistivity can be far too low and its paths far too long. By 295 K its mean free path is as short as 0.8 nm, or a few atomic spacings, where the Boltzmann equation is unreliable."], "members": [{"member": "(001), with the current along [100]"}, {"member": "(001), with the current at right angles to [100]"}, {"member": "(110), with the current along [001]"}, {"member": "(110), with the current at right angles to [001]"}, {"member": "(111), with the current along [10-1]"}, {"member": "(111), with the current at right angles to [10-1]"}]}]}